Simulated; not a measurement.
{"series": "The ions of HfFₙ(OH), in the gas", "what_changes": "the number of F ligands, n", "about": "These values are gathered from the members' own records, and the series may have further members that aren't given here. A pair of members is compared in the methods that have both. The methods disagree on it if two put it in opposite orders, each by more than any stated margin, and it's otherwise too close to tell if one is within that margin. Signs are counted likewise. A percentage is null where the mean size is within the margin. Agreement between methods doesn't show that they're right.", "quantities": [{"quantity": "the vertical ionisation energy, in eV", "methods_and_checks": ["Single points in PySCF, in a triple-zeta basis with diffuse functions (quadruple zeta for CCSD(T)), on ωB97X-D3(BJ) structures, with a shared spin–orbit shift and, unless the value is vertical, zero-point energy. A member may never have been made. The check that follows covers only the members that are marked as within it. On 24 measured vertical ionisation energies of transition metals' compounds (d⁰ and d¹⁰ halides and oxides, metallocenes and two carbonyls), ωB97M-V is off by a mean of 0.22 eV (2.3%), which passes the limit of 5% that was set beforehand, as do its trends."], "members": [{"member": "Hf(OH)", "note": "In ωB97M-V, Hf(OH)⁺ at the neutral's structure is a mixture of spins (⟨S²⟩ is 0.29, against 0.00 for a pure singlet), and no energy is corrected for that.", "ωB97M-V": 6.54, "PBE0-D3(BJ)": 6.55, "r²SCAN-D4": 6.48, "B2GP-PLYP-D3(BJ)": 6.54, "CCSD(T)": 6.6}, {"member": "HfF2(OH)", "ωB97M-V": 7.71, "PBE0-D3(BJ)": 7.82, "r²SCAN-D4": 7.87, "B2GP-PLYP-D3(BJ)": 7.75, "CCSD(T)": 7.71}, {"member": "HfF3(OH)", "ωB97M-V": 12.95, "PBE0-D3(BJ)": 12.72, "r²SCAN-D4": 12.42, "B2GP-PLYP-D3(BJ)": 12.99, "CCSD(T)": 13.05}], "agreement": {"margin": 0.05, "all methods": {"on_each_member's_sign": {"agree": 3, "disagree": 0}, "on_each_pair's_order": {"agree": 3, "disagree": 0}}, "PBE0-D3(BJ) against ωB97M-V": {"on_each_member's_sign": {"agree": 3, "disagree": 0}, "on_each_pair's_order": {"agree": 3, "disagree": 0}, "mean_difference": -0.0367, "mean_absolute_difference_as_percent_of_the_mean_size": 1.3, "mean_absolute_difference_in_changes_between_members_as_percent_of_their_mean_size": 5.3}, "r²SCAN-D4 against ωB97M-V": {"on_each_member's_sign": {"agree": 3, "disagree": 0}, "on_each_pair's_order": {"agree": 3, "disagree": 0}, "mean_difference": -0.143, "mean_absolute_difference_as_percent_of_the_mean_size": 2.8, "mean_absolute_difference_in_changes_between_members_as_percent_of_their_mean_size": 10.8}, "B2GP-PLYP-D3(BJ) against ωB97M-V": {"on_each_member's_sign": {"agree": 3, "disagree": 0}, "on_each_pair's_order": {"agree": 3, "disagree": 0}, "mean_difference": 0.0267, "mean_absolute_difference_as_percent_of_the_mean_size": 0.3, "mean_absolute_difference_in_changes_between_members_as_percent_of_their_mean_size": 0.6}, "CCSD(T) against ωB97M-V": {"on_each_member's_sign": {"agree": 3, "disagree": 0}, "on_each_pair's_order": {"agree": 3, "disagree": 0}, "mean_difference": 0.0533, "mean_absolute_difference_as_percent_of_the_mean_size": 0.6, "mean_absolute_difference_in_changes_between_members_as_percent_of_their_mean_size": 1.6}}}, {"quantity": "the adiabatic ionisation energy, in eV", "methods_and_checks": ["Single points in PySCF, in a triple-zeta basis with diffuse functions (quadruple zeta for CCSD(T)), on ωB97X-D3(BJ) structures, with a shared spin–orbit shift and, unless the value is vertical, zero-point energy. A member may never have been made. Each ion has the lowest form that any start reached. Other isomers weren't searched for, and may lie lower. The check that follows covers only the members that are marked as within it. On 23 measured adiabatic ionisation energies of transition metals' compounds (small oxides, carbonyls, Cp compounds and three monofluorides), ωB97M-V is off by a mean of 0.22 eV (2.9%), which passes the limit of 5% that was set beforehand, as do its trends."], "members": [{"member": "Hf(OH)", "note": "In ωB97M-V, Hf(OH)⁺ is a mixture of spins (⟨S²⟩ is 0.22, against 0.00 for a pure singlet), and no energy is corrected for that.", "ωB97M-V": 6.42, "PBE0-D3(BJ)": 6.43, "r²SCAN-D4": 6.38, "B2GP-PLYP-D3(BJ)": 6.44, "CCSD(T)": 6.5}, {"member": "HfF2(OH)", "ωB97M-V": 7.4, "PBE0-D3(BJ)": 7.45, "r²SCAN-D4": 7.46, "B2GP-PLYP-D3(BJ)": 7.46, "CCSD(T)": 7.45}, {"member": "HfF3(OH)", "ωB97M-V": 12.0, "PBE0-D3(BJ)": 11.89, "r²SCAN-D4": 11.87, "B2GP-PLYP-D3(BJ)": 12.03, "CCSD(T)": 12.06}], "agreement": {"margin": 0.05, "all methods": {"on_each_member's_sign": {"agree": 3, "disagree": 0}, "on_each_pair's_order": {"agree": 3, "disagree": 0}}, "PBE0-D3(BJ) against ωB97M-V": {"on_each_member's_sign": {"agree": 3, "disagree": 0}, "on_each_pair's_order": {"agree": 3, "disagree": 0}, "mean_difference": -0.0167, "mean_absolute_difference_as_percent_of_the_mean_size": 0.7, "mean_absolute_difference_in_changes_between_members_as_percent_of_their_mean_size": 2.9}, "r²SCAN-D4 against ωB97M-V": {"on_each_member's_sign": {"agree": 3, "disagree": 0}, "on_each_pair's_order": {"agree": 3, "disagree": 0}, "mean_difference": -0.0367, "mean_absolute_difference_as_percent_of_the_mean_size": 0.9, "mean_absolute_difference_in_changes_between_members_as_percent_of_their_mean_size": 3.4}, "B2GP-PLYP-D3(BJ) against ωB97M-V": {"on_each_member's_sign": {"agree": 3, "disagree": 0}, "on_each_pair's_order": {"agree": 3, "disagree": 0}, "mean_difference": 0.0367, "mean_absolute_difference_as_percent_of_the_mean_size": 0.4, "mean_absolute_difference_in_changes_between_members_as_percent_of_their_mean_size": 0.7}, "CCSD(T) against ωB97M-V": {"on_each_member's_sign": {"agree": 3, "disagree": 0}, "on_each_pair's_order": {"agree": 3, "disagree": 0}, "mean_difference": 0.0633, "mean_absolute_difference_as_percent_of_the_mean_size": 0.7, "mean_absolute_difference_in_changes_between_members_as_percent_of_their_mean_size": 0.5}}}, {"quantity": "the adiabatic electron affinity, in eV", "methods_and_checks": ["Single points in PySCF, in a triple-zeta basis with diffuse functions (quadruple zeta for CCSD(T)), on ωB97X-D3(BJ) structures, with a shared spin–orbit shift and, unless the value is vertical, zero-point energy. A member may never have been made. Each ion has the lowest form that any start reached. Other isomers weren't searched for, and may lie lower. The check that follows covers only the members that are marked as within it. On 36 measured adiabatic electron affinities of transition metals' compounds (mostly oxides and carbonyls, with only two halides), ωB97M-V is off by a mean of 0.20 eV (9.8%), which passes the limit of 12% that was set beforehand, as do its trends."], "members": [{"member": "Hf(OH)", "note": "In ωB97M-V the anion lies above the neutral and a free electron, so it's at best metastable. Hf(OH)⁻ holds its electron so weakly that more diffuse functions might bind it markedly more. In ωB97M-V, Hf(OH)⁻ slid away from the electronic state that it started in.", "ωB97M-V": -0.16, "PBE0-D3(BJ)": 0.08, "r²SCAN-D4": 0.19, "B2GP-PLYP-D3(BJ)": -0.12, "CCSD(T)": -0.04}, {"member": "HfF2(OH)", "ωB97M-V": 0.94, "PBE0-D3(BJ)": 0.86, "r²SCAN-D4": 0.77, "B2GP-PLYP-D3(BJ)": 0.95, "CCSD(T)": 1.04}, {"member": "HfF3(OH)", "ωB97M-V": 0.0, "PBE0-D3(BJ)": 0.06, "r²SCAN-D4": 0.08, "B2GP-PLYP-D3(BJ)": 0.03, "CCSD(T)": 0.07}], "agreement": {"margin": 0.05, "all methods": {"on_each_member's_sign": {"agree": 1, "disagree": 1, "too_close_to_tell": 1}, "on_each_pair's_order": {"agree": 2, "disagree": 1}}, "PBE0-D3(BJ) against ωB97M-V": {"on_each_member's_sign": {"agree": 1, "disagree": 1, "too_close_to_tell": 1}, "on_each_pair's_order": {"agree": 2, "disagree": 0, "too_close_to_tell": 1}, "mean_difference": 0.0733, "mean_absolute_difference_as_percent_of_the_mean_size": 34.5, "mean_absolute_difference_in_changes_between_members_as_percent_of_their_mean_size": 29.1}, "r²SCAN-D4 against ωB97M-V": {"on_each_member's_sign": {"agree": 1, "disagree": 1, "too_close_to_tell": 1}, "on_each_pair's_order": {"agree": 2, "disagree": 1}, "mean_difference": 0.0867, "mean_absolute_difference_as_percent_of_the_mean_size": 54.5, "mean_absolute_difference_in_changes_between_members_as_percent_of_their_mean_size": 47.3}, "B2GP-PLYP-D3(BJ) against ωB97M-V": {"on_each_member's_sign": {"agree": 2, "disagree": 0, "too_close_to_tell": 1}, "on_each_pair's_order": {"agree": 3, "disagree": 0}, "mean_difference": 0.0267, "mean_absolute_difference_as_percent_of_the_mean_size": 7.3, "mean_absolute_difference_in_changes_between_members_as_percent_of_their_mean_size": 2.7}, "CCSD(T) against ωB97M-V": {"on_each_member's_sign": {"agree": 1, "disagree": 0, "too_close_to_tell": 2}, "on_each_pair's_order": {"agree": 3, "disagree": 0}, "mean_difference": 0.0967, "mean_absolute_difference_as_percent_of_the_mean_size": 26.4, "mean_absolute_difference_in_changes_between_members_as_percent_of_their_mean_size": 4.5}}}, {"quantity": "the peak of the total cross section for ionisation by electrons, in Å²", "methods_and_checks": ["The binary-encounter-Bethe (BEB) model, on PySCF's Hartree–Fock orbitals with its threshold moved to DFT's ionisation energy, or on G₀W₀'s levels from ωB97X-D3(BJ). Both have core potentials beyond Ne. On 1 measured peak cross section of a transition metal's compound, BEB on Hartree–Fock's levels is off by 0.30 Å² (2.0%), but that is too few to judge."], "members": [{"member": "Hf(OH)", "BEB on Hartree–Fock's levels": 8.41, "BEB on G₀W₀'s levels": 8.99}, {"member": "HfF2(OH)", "BEB on Hartree–Fock's levels": 7.4, "BEB on G₀W₀'s levels": 8.76}, {"member": "HfF3(OH)", "BEB on Hartree–Fock's levels": 7.84, "BEB on G₀W₀'s levels": 9.17}], "agreement": {"BEB on G₀W₀'s levels against BEB on Hartree–Fock's levels": {"on_each_member's_sign": {"agree": 3, "disagree": 0}, "on_each_pair's_order": {"agree": 2, "disagree": 1}, "mean_difference": 1.09, "mean_absolute_difference_as_percent_of_the_mean_size": 13.8, "mean_absolute_difference_in_changes_between_members_as_percent_of_their_mean_size": 77.2}}}, {"quantity": "the mean static electronic polarisability, in Å³", "methods_and_checks": ["ωB97M-V without its VV10 term, in PySCF, with all electrons in x2c-TZVPPall and diffuse functions. The polarisability is the electronic part alone, from the dipole in small static fields. The check that follows covers only the members that are marked as within it. On 16 measured polarisabilities (of hydrides, halides, three metallocenes and OsO4), ωB97M-V is off by a mean of 0.31 Å³ (3.6%), which passes the limit of 6% that was set beforehand, as do its trends."], "members": [{"member": "Hf(OH)", "ωB97M-V": 13.9}, {"member": "HfF2(OH)", "ωB97M-V": 7.67}, {"member": "HfF3(OH)", "ωB97M-V": 5.82}]}]}